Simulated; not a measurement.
{"material": "amorphous Bi₅₈Ti₁₉Te₂₃ oxide", "family": "optical oxide films and glasses", "design": {"base": "Bi", "second": "Ti", "second_percent": 19, "third": "Te", "third_percent": 23, "fourth": null, "fourth_percent": 0}, "nominal_atomic_percent": {"Bi": 21.4, "O": 63.1, "Te": 8.49, "Ti": 7.01}, "method": "The learned potential PET-MAD-S 1.6 cooled 6 melts of about 102 atoms (starting temperature 3700 to 4200 K) at 82 to 93 K/ps, with its pressure corrected to DFT's, to 45% of their starting temperature, and then to 300 K in a few ps. r²SCAN+rVV10 then relaxed each glass's atoms and volume at 0 K. Springs kept the hot anions from pairing. So fast a quench leaves more disorder than a real glass has, and the composition may really crystallise or unmix. VASP then calculated the cells in r²SCAN+rVV10 at one k-point, without spin. A cell counts as relaxed if no force is over 0.15 eV/Å. A learned potential proposes how the ions follow a strain or a field, and directions in which it slides are pinned. That can leave one cell's modulus a fifth too high. The moduli are Voigt's averages, an upper bound. Neighbours are counted within 1.32 times the cation's usual distance to its three nearest anions, and their means are over the cations. The mean bond length averages each kind of bond's median. The formation energy is from the elements' crystals and molecules, whose runs had their own cutoff and k-meshes, with no correction. The electrons' responses are plain r²SCAN's. The spectrum is of independent electrons on a finer mesh, with the empty bands raised by HSE06's shift. Tauc's line is fitted where α is 30,000 to 200,000 per cm, and no gap is given where it ends well below the cells' lowest transitions. The index is at 633 nm, from ε∞ in a finite field, with that spectrum's dispersion.", "check_against_measurements": {"summary": "Against measurements on dense films and bulk glasses of oxides and oxynitrides, this method's mean error, and its root-mean-square error in a change, were: density 1% low and 5% (45 cases); Young's modulus 18% low and 21% (29 cases); index 1% high and 3% (34 cases); dielectric constant κ 3% low and 37% (76 cases); Tauc gap 13% low and 23% (31 cases, and 1 with no value). Over amorphous materials of all sorts, they were 1% high and 2% for 50 bond lengths, and 1% high and 13% for 53 coordination numbers. No formation energy or thermal conductivity was compared.", "properties": {"density": {"bar": "met", "least_change_taken_as_resolved": "12%"}, "Young's modulus": {"bar": "missed, with an error in a change of 21% (23% among films), against a bar of 11% and 64% for predicting no change", "least_change_taken_as_resolved": "26%"}, "refractive index": {"bar": "missed, with an error in a change of 4.1% among films, against a bar of 3.5% and 19% for predicting no change", "least_change_taken_as_resolved": "7%"}, "dielectric constant κ": {"bar": "missed, with an error in a change of 37% (45% among films), against a bar of 15% and 90% for predicting no change", "least_change_taken_as_resolved": "57%"}, "Tauc gap": {"bar": "missed, with an error in a change of 23%, against a bar of 9% and 39% for predicting no change", "least_change_taken_as_resolved": "26%"}, "mean bond length": {"bar": "missed, with an error in a change of 2.7% among films, against a bar of 2% and 22% for predicting no change", "least_change_taken_as_resolved": "4%"}, "mean coordination number": {"bar": "missed, with an error in a change of 13% (15% among films), against a bar of 10% and 69% for predicting no change", "least_change_taken_as_resolved": "17%"}}}, "density_g_per_cm3": {"mean": 7.178, "standard_error": 0.049, "cells": 6}, "youngs_modulus_gpa": {"mean": 51.773, "standard_error": 3.606, "cells": 6}, "mean_coordination": {"mean": 5.137, "standard_error": 0.066, "cells": 6}, "mean_bond_length_angstrom": {"mean": 2.189, "standard_error": 0.007, "cells": 6}, "formation_energy_ev_per_atom": {"mean": -1.697, "standard_error": 0.013, "cells": 6}, "reuss_lower_bound_on_youngs_modulus_gpa": 46.786, "neighbours": {"Bi": {"O": {"number": 5.735, "median_distance_angstrom": 2.334}}, "O": {"Bi": {"number": 1.951, "median_distance_angstrom": 2.334}, "Te": {"number": 0.472, "median_distance_angstrom": 1.908}, "Ti": {"number": 0.582, "median_distance_angstrom": 1.931}}, "Te": {"O": {"number": 3.519, "median_distance_angstrom": 1.908}}, "Ti": {"O": {"number": 5.256, "median_distance_angstrom": 1.931}}}, "notes_on_the_results": {"remarks": ["Cell 1 gave no response to a field. The electrons didn't reach self-consistency.", "Cell 3 gave no response to a field. Its Born charges missed their sum rule by over 0.1 e an atom, as a stalled run's can, and it is left out.", "Cell 4 gave no response to a field. The electrons didn't reach self-consistency.", "HSE06's highest filled and lowest empty levels at Γ, which may be a defect's, lie 3.75, 3.64, 3.68, 3.52 eV apart in the cells. It puts the six levels on each side of the gap 0.83 eV further apart, on average, than r²SCAN does."]}, "run_times": ["melt and quench on the learned potential PET-MAD-S 1.6 (with VASP's single points, to correct its pressure), 6 runs (100 to 103 atoms): 4,706 to 9,519 s each on 4 vCPUs (Intel Xeon).", "r²SCAN+rVV10 relaxation in VASP, 6 runs (100 to 103 atoms): 691 to 4,310 s each on 16 vCPUs (AMD EPYC, Intel Xeon).", "r²SCAN response to a field in VASP, with no result, 2 runs: 4,084 to 8,685 s each on 16 vCPUs (AMD EPYC).", "r²SCAN+rVV10 elastic constants in VASP, 6 runs (100 to 103 atoms): 1,438 to 1,791 s each on 16 vCPUs (AMD EPYC, Intel Xeon).", "HSE06 levels in VASP, 4 runs (100 to 103 atoms): 359 to 458 s each on 16 vCPUs (AMD EPYC, Intel Xeon).", "r²SCAN optical spectrum in VASP, 4 runs (100 to 103 atoms): 449 to 1,057 s each on 16 vCPUs (AMD EPYC, Intel Xeon).", "r²SCAN response to a field in VASP, 2 runs (100 to 103 atoms): 699 to 3,877 s each on 16 vCPUs (AMD EPYC, Intel Xeon).", "r²SCAN response to a field in VASP (again, by damped steps, as the Born charges had missed their sum rule) (100 atoms): 4,038 s on 16 vCPUs (AMD EPYC).", "r²SCAN+rVV10 force constants in VASP (100 atoms): 1,098 s on 16 vCPUs (Intel Xeon).", "r²SCAN response to a field in VASP (again, by damped steps, as the Born charges had missed their sum rule), with no result: 2,498 s on 16 vCPUs (AMD EPYC)."]}